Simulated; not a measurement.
{"formula": "Y2OSe2", "space_group": "Ibam", "property": "relaxed structure and formation energy", "method": {"name": "r²SCAN", "program": "dft", "known_error": "On compounds other than oxides and halides in our tests, it missed measured formation enthalpies by 0.06 eV per atom and volumes by 1.6% on average. Its competing phases and elements may have used any of our builds. Put on one zero, their energies agreed within 0.13 meV per atom in nine of ten, but about one magnetic run in fifty ended in another state."}, "notes": ["A learned potential took the relaxation's first steps, and DFT finished it. No distortion of lower symmetry was looked for, except any that an order of spins or orbitals brings, so the crystal may be unstable against one.", "The hull is built from a list of measured and predicted phases of these elements, in the same method. Most of those were relaxed by a learned potential and then loosely by DFT, which in a few left the potential's cell as it was.", "In our tests the cohesive energies of 22 transition metals missed by 0.4 eV per atom on average, and a compound carries its elements' errors in proportion.", "The formation energy is relative to hcp Y (ferromagnetic in r²SCAN, unlike the real metal; the moments lower that metal by about 40 meV per Y atom), O₂ molecules and trigonal Se."], "caution": "Some of these results are doubtful; see the notes after them.", "values": {"formation_energy_eV_per_atom": -2.752, "energy_above_hull_meV_per_atom": 58, "cohesive_energy_eV_per_atom": 5.98, "band_gap_eV": 0.86, "gap_is_direct": false, "least_direct_gap_eV": 1.55, "density_g_per_cm3": 5.48, "volume_Å3_per_atom": 21.32, "magnetic_order": "none", "dimensions_of_bonding": 3, "is_polar": false, "nearest_neighbours_Å": {"Y–O": 2.27, "Y–Se": 2.85}, "neighbours": {"Y": "2 O at 2.27 Å (78° apart) and 5 Se at 2.85 to 3.08 Å [distorted YO₂Se₅ pentagonal bipyramid; 1 more Se at 3.84 Å]", "O": "4 Y at 2.27 Å", "Se": "5 Y at 2.85 to 3.08 Å"}, "shortest_distances_of_other_pairs_Å": {"Y–Y": 3.53}, "lowest_mixture_of_other_formulas": [{"formula": "Y2Se3", "space_group": "Fddd", "share_of_atoms": 0.5, "formation_energy_eV_per_atom": -2.198, "structure_is_from": "the Materials Project"}, {"formula": "Y2O2Se", "space_group": "P-3m1", "share_of_atoms": 0.5, "formation_energy_eV_per_atom": -3.421, "structure_is_from": "the Materials Project"}], "energy_above_that_mixture_meV_per_atom": 58}, "structure": {"cell": {"a": 6.775, "b": 11.009, "c": 5.717}, "sites": [["Y", "8j", 0.205, 0.0991, 0], ["O", "4a", 0, 0, 0.25], ["Se", "8j", 0.1436, 0.3549, 0]], "relaxed_in": "r²SCAN", "before_relaxation": {"source": "a calculated one from the Alexandria database", "space_group": "Ibam", "cell": {"a": 6.862, "b": 11.014, "c": 5.745}, "sites": [["Y", "8j", 0.2056, 0.0991, 0], ["O", "4a", 0, 0, 0.25], ["Se", "8j", 0.14, 0.3552, 0]]}}, "notes_on_the_results": {"notes": ["Through its 2 O and 5 Se, Y shares faces with 2 Y, edges with 6 Y, and corners with 8 Y.", "Another structure of this formula, one built by analogy with a form of Gd₂OSe₂, in space group Pnma, lies 44 meV per atom below the crystal. That structure has a formation energy of −2.796 eV per atom and 22.0 Å³ per atom, and is listed with 20 atoms in its primitive cell. On its own mesh of k-points, that structure's gap is 2.2 eV in r²SCAN.", "No moments survive from a start with parallel spins.", "The band gap is indirect, from Γ to the zone-boundary point k = (0, 1, 0). The least direct gap lies at the zone-boundary point k = (0, 1, 0). Here k is in the reciprocal axes of the conventional cell.", "At its size, the gap in r²SCAN is typically 20 to 40% too narrow, by our tests, and can be under half the real one."]}, "run_times": {"relaxation_and_ground_state": ["The learned potential PET-MAD, first guess at the structure, which DFT may not use (10 atoms): 14 s on 4 vCPUs (AMD EPYC).", "r²SCAN single point, 3 runs (10 atoms): from 12 s (48 k-points, spin-polarised) to 24 s (256 k-points) on 4 vCPUs (AMD EPYC), summing to 51 s.", "r²SCAN relaxation (10 atoms, 5×5×5 k-mesh, 5 steps): 8 s on 16 vCPUs (AMD EPYC).", "r²SCAN single point with band energies (10 atoms, 128 k-points, bands at 102 k-points): 8 s on 16 vCPUs (AMD EPYC).", "r²SCAN single point with band energies (10 atoms, 128 k-points, bands at 8 k-points): 13 s on 4 vCPUs (AMD EPYC).", "Together these used 9.5 vCPU-minutes."]}}